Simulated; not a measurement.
{"formula": "Mo2IrB2", "space_group": "P4/mbm", "property": "plasma frequency and Fermi velocity", "method": {"name": "r²SCAN", "program": "The DFT code and BoltzTraP2 26.3.1", "known_error": "In our tests on 28 metals, its plasma frequencies missed the measured ones by 13% in the median and were mostly too high, most of all in the magnets Fe and FeSn, at 1.7 and 2.6 times the measured."}, "notes": ["BoltzTraP2 interpolated the bands from 180 irreducible k-points. The sums over the Fermi surface are at 300 K, without spin–orbit coupling. The plasma frequency is Drude's, unscreened. All electrons are taken to have one mean free path λ, which isn't calculated. Correlations that make electrons heavier are left out."], "caution": "The crystal's structure or ground state is in some doubt; see the notes after the results.", "values": {"plasma_frequency_eV": 3.75, "rms_fermi_velocity_1e5_m_per_s": 4.05, "resistivity_times_mean_free_path_1e-16_ohm_m2": 15.3, "lowest_plasma_frequency_eV": 2.73, "highest_plasma_frequency_eV": 4.17, "resistivity_times_mean_free_path_along_best_axis_1e-16_ohm_m2": 12.8, "resistivity_times_mean_free_path_along_worst_axis_1e-16_ohm_m2": 25.1}, "structure": {"cell": {"a": 5.517, "c": 3.692}, "sites": [["Mo", "4g", 0.1686, 0.6686, 0], ["Ir", "2b", 0, 0, 0.5], ["B", "4h", 0.384, 0.884, 0.5]], "relaxed_in": "r²SCAN", "starting_structure": "a calculated one from the Alexandria database"}, "ground_state": {"method": "r²SCAN", "program": "dft", "energy_above_hull_meV_per_atom": 57, "magnetic_order": "none"}, "notes_on_the_results": {"notes": ["The plasma frequency is 4.17 eV in the ab plane and 2.73 along c, with a root mean square of 3.75. On their own k-mesh, these sums have 0.37 states per eV and atom at the Fermi level.", "The resistivity times λ is 12.8 × 10⁻¹⁶ Ω m² in the ab plane and 25.1 along c, with a harmonic mean of 15.3.", "The remaining notes are on the crystal's structure and ground state.", "Another structure of this formula, a measured one (COD 1510720) in space group Pnnm, lies 13 meV per atom below the crystal."]}, "run_times": {"this_property": ["r²SCAN single point with band energies (10 atoms, 384 k-points, bands at 80 k-points): 26 s on 4 vCPUs (Intel Xeon).", "r²SCAN single point with band energies, 2 runs (10 atoms, 384 k-points): 9 s (bands at 180 k-points) and 23 s (bands at 320 k-points) on 16 vCPUs (Intel Xeon).", "BoltzTraP2, band interpolation and Boltzmann transport, 2 runs (10 atoms, 8 bands): 3 s (80 irreducible k-points) and 4 s (180 irreducible k-points) on 4 vCPUs (Intel Xeon).", "Together these used 11 vCPU-minutes."]}}